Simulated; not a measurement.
{"material": "amorphous SiO₂/largely crystalline HfO₂ with an oxide layer of 50% In and 50% Nb, at 10.9×10¹⁴ cations/cm²", "family": "thinner and thicker dipole layers between amorphous silica and largely crystalline hafnia", "design": {"dopant": "Nb", "codopant": "In", "share": 50, "cations": 12}, "added_cations_1e14_per_cm2": {"In": 5.44, "Nb": 5.44}, "method": "Learned potentials made this structure. NEP89 quenched the two films, and PET-MAD relaxed them, and then, with every mass set to 25 u, melted the middle of the stack at 5000 K, held it at 3200 K for 4.5 ps, cooled it to 1400 K in 9 ps and then to 100 K, and relaxed it. r²SCAN at 500 eV (PAW, Γ point, dipole correction) then relaxed it for up to 12 steps, towards 0.12 eV/Å. Atoms tagged 0 stayed where the potentials put them, and those tagged 2 moved as one body. The undoped stacks' and crystalline oxides' values were calculated beforehand in the DFT code, with the same PAW files. A threshold shift is the vacuum step of a blank, which is the same stack with a layer of HfO₂, less this stack's. The blank's layer has as many cations as this one. What HSE06 adds to the blank is taken from a blank with eight. No cell was tested for whether bonds still join the silica to the hafnia.", "check_against_measurements": "At this dose the method failed its check. With La, Al and Y, mean shifts from the blank were 0.37 V off, where predicting no shift gives 0.29, though the three came out in the measured order. From the stack with no layer, which wasn't the check's zero, they were 0.20 V off. The measured values were interpolated or scaled from other doses, and the other elements and quantities are unchecked at this one. No measured shift was compared for In. No measured shift was compared for Nb.", "limits": "There is no silicon channel, gate metal or fixed charge, and the layer was put at the interface by hand. The potentials have no explicit long-range electrostatics. PET-MAD's energies favour large dipoles more than r²SCAN's do, so it probably exaggerates differences between layers. The slab's free faces can set its gap. The melt's height is fixed by an assumed volume for each oxide, which the added thickness mostly repeats.", "note": "This is one small glass. Its step scatters from glass to glass by 0.6 to 1.2 V, depending on the layer, so only the mean of many is a prediction. A state's shares are as the DFT code divides it among the atoms, and another division would give other shares.", "zero_of_the_shifts": "The blank only adds HfO₂ to HfO₂, which should shift nothing, yet its vacuum step lies 0.41 ± 0.05 V from that of the stack with no layer, for an unknown cause. So the zero of these shifts is unsure by about that much, and those from the blank were mostly more negative than the measured ones. This layer's mean shift is negative from the blank and positive from the stack with no layer, so the calculation doesn't show which way it moves a threshold.", "threshold_shift_of_all_cells_V": {"mean": -0.185, "standard_error": 0.071, "cells": 127, "mean_from_the_stack_with_no_layer": 0.226}, "r2SCAN": {"vacuum_step_hafnia_less_silica_eV": -0.523, "slab_gap_eV": 2.524, "highest_filled_state_shares": {"O": 0.95, "Si": 0.0, "Hf": 0.05, "Nb": 0.0, "In": 0.0}, "lowest_empty_state_shares": {"O": 0.32, "Si": 0.01, "Hf": 0.01, "Nb": 0.64, "In": 0.02}, "threshold_shift_V": -0.762, "largest_force_left_eV_per_angstrom": 0.194, "dopants": {"In": {"effective_coordination_number": 4.66, "oxygen_bond_angstrom": 2.127, "share_of_its_oxygens_on_Si": 0.27, "share_of_its_oxygens_on_Hf": 0.58}, "Nb": {"effective_coordination_number": 4.54, "oxygen_bond_angstrom": 1.911, "share_of_its_oxygens_on_Si": 0.12, "share_of_its_oxygens_on_Hf": 0.62}}, "Si_O_Si_bridges": 43, "oxygens_on_one_Si": 10, "O_O_bonds": 0}, "structure_from_the_learned_potentials": {"cell_angstrom": [10.5, 10.5, 31.0], "elements": "O O Si Si Si Si O Si O O O Si O O O O O O O O Si Si Si Si O O O O O O O Si O O O O O O Si O Si O O O Si Si Si Si O O Si Si Si O O O Si O O O O O O Si Si Si O O O O O O Hf O O O Hf O Hf O O Hf Hf O Hf O O O O Hf O Hf Hf O O O O O O O O O O O O O O O O Hf O O Hf Hf O Hf O O O O Hf Hf Hf O Hf Hf Hf Hf O O O O O O Hf O O O O Hf Hf O O Hf Nb Nb O Nb O Nb O O O Nb O O O O Nb O O O O O In O In O O O O O In O In In O O In O", "tags": "010000111110011101010010010000100010011011011011111011111011000100110000112111222221222122211122112221212111111212222112121212211211222112112121111111111111111111111111111111111111", "positions_angstrom": [[1.488, 1.186, 7.031], [3.376, 1.413, 9.838], [5.208, 3.607, 6.375], [2.001, 6.512, 8.596], [0.108, 1.765, 7.725], [2.524, 10.424, 6.805], [8.717, 2.726, 11.088], [8.565, 1.359, 11.884], [2.27, 3.52, 10.676], [3.514, 10.325, 12.59], [0.063, 4.866, 13.788], [10.142, 4.735, 8.025], [2.964, 9.984, 8.324], [8.859, 0.122, 10.85], [4.613, 9.573, 10.354], [7.008, 1.128, 12.442], [0.076, 7.246, 5.231], [2.04, 7.28, 10.016], [6.92, 10.474, 6.243], [5.869, 9.221, 12.68], [5.449, 0.636, 6.577], [6.545, 5.991, 6.516], [3.641, 4.124, 11.31], [3.738, 6.014, 6.24], [5.057, 3.62, 7.991], [6.762, 3.937, 9.947], [7.717, 6.801, 5.76], [5.443, 2.107, 5.898], [2.614, 6.814, 5.407], [1.752, 9.341, 5.873], [6.972, 6.462, 13.925], [5.653, 4.68, 9.054], [9.348, 0.839, 7.216], [1.266, 7.563, 7.6], [10.133, 8.547, 9.864], [9.539, 5.99, 7.204], [3.376, 6.123, 7.825], [3.878, 7.702, 12.306], [8.239, 4.18, 10.551], [9.103, 8.836, 6.346], [4.457, 9.161, 11.923], [0.625, 1.823, 9.296], [10.342, 3.314, 7.245], [8.233, 5.194, 11.774], [0.397, 6.373, 13.394], [9.23, 7.217, 6.16], [1.881, 10.443, 12.554], [6.746, 10.343, 13.433], [4.472, 4.94, 10.167], [9.188, 4.534, 9.298], [1.911, 1.981, 10.301], [4.172, 0.146, 9.202], [3.388, 6.528, 13.328], [1.83, 7.15, 17.783], [0.208, 6.717, 11.762], [1.294, 9.115, 11.817], [0.789, 7.938, 10.825], [7.96, 9.428, 8.44], [1.478, 1.23, 11.678], [7.707, 8.223, 10.801], [6.523, 4.466, 5.949], [3.907, 4.44, 5.812], [3.986, 0.092, 6.057], [8.621, 9.235, 9.965], [1.427, 7.761, 5.983], [8.323, 10.082, 7.014], [4.406, 2.898, 12.129], [3.268, 5.172, 12.471], [5.176, 6.732, 6.05], [1.083, 5.178, 8.636], [6.45, 5.825, 8.167], [5.37, 0.556, 8.197], [7.312, 1.752, 21.627], [1.395, 1.647, 17.058], [7.487, 4.298, 23.946], [5.987, 2.804, 20.548], [4.467, 2.14, 18.872], [9.233, 5.632, 22.072], [7.488, 8.079, 25.325], [0.492, 6.832, 23.744], [3.988, 4.304, 23.956], [5.738, 5.415, 24.23], [3.986, 8.082, 25.331], [5.708, 8.603, 18.269], [5.738, 0.17, 24.238], [0.488, 4.303, 23.956], [9.237, 1.533, 25.718], [8.696, 3.132, 18.736], [2.237, 1.538, 25.726], [3.987, 2.834, 25.349], [5.738, 1.535, 25.716], [9.326, 9.749, 20.403], [7.568, 6.927, 21.608], [1.88, 0.401, 22.133], [2.238, 9.23, 25.762], [2.238, 3.982, 25.769], [7.632, 5.608, 19.974], [5.61, 0.508, 18.827], [9.234, 3.978, 25.767], [0.49, 9.557, 23.946], [3.98, 1.585, 23.763], [9.394, 2.591, 16.347], [2.236, 6.788, 25.709], [9.263, 8.177, 21.779], [7.486, 1.58, 23.76], [9.054, 2.968, 21.589], [3.568, 3.943, 19.579], [5.736, 5.683, 22.015], [7.71, 8.361, 19.752], [9.322, 4.448, 20.298], [7.716, 0.456, 20.159], [3.976, 6.833, 23.745], [2.403, 0.281, 16.236], [0.49, 8.08, 25.33], [5.74, 9.226, 25.757], [2.238, 0.176, 24.243], [7.488, 9.553, 23.939], [7.43, 9.205, 16.517], [9.314, 0.446, 22.133], [3.986, 9.557, 23.946], [2.226, 10.026, 20.383], [0.487, 2.833, 25.35], [6.034, 9.662, 20.311], [9.239, 6.783, 25.698], [0.447, 1.84, 21.717], [9.238, 5.414, 24.23], [2.237, 5.42, 24.234], [4.071, 7.31, 21.629], [5.921, 0.316, 22.016], [5.741, 3.98, 25.768], [5.971, 3.781, 18.027], [4.033, 9.054, 20.245], [5.736, 6.786, 25.696], [0.489, 1.585, 23.763], [7.488, 2.831, 25.346], [2.371, 5.752, 21.966], [3.147, 1.227, 19.882], [9.236, 9.223, 25.756], [3.964, 9.29, 16.386], [5.603, 10.351, 16.904], [9.239, 0.17, 24.239], [0.58, 3.234, 19.946], [7.486, 6.827, 23.742], [0.559, 7.152, 21.64], [2.062, 4.322, 20.627], [7.549, 3.122, 17.141], [2.113, 9.72, 18.229], [0.476, 8.431, 17.87], [3.15, 1.728, 14.613], [4.693, 2.174, 13.879], [5.262, 3.7, 14.71], [1.326, 10.445, 14.074], [2.038, 3.169, 22.006], [6.111, 5.555, 15.156], [0.627, 9.337, 16.184], [7.625, 4.246, 15.507], [5.943, 8.17, 21.73], [0.357, 0.669, 20.068], [7.518, 7.872, 17.717], [0.519, 5.678, 20.206], [2.24, 8.261, 21.767], [4.382, 6.278, 14.599], [9.771, 7.454, 13.937], [4.284, 6.502, 19.772], [10.224, 1.579, 18.143], [6.553, 6.468, 16.789], [3.675, 7.997, 18.217], [9.357, 7.31, 17.668], [4.118, 1.34, 17.009], [9.443, 1.516, 13.269], [1.882, 6.852, 13.856], [5.765, 0.547, 14.567], [5.607, 4.816, 20.019], [6.949, 1.495, 16.747], [9.984, 9.526, 14.473], [9.528, 3.264, 14.432], [0.53, 8.51, 19.939], [8.083, 9.56, 13.818], [8.223, 7.126, 12.39], [9.6, 9.98, 18.303]]}, "structure_after_r2SCAN": {"cell_angstrom": [10.5, 10.5, 31.0], "elements": "O O Si Si Si Si O Si O O O Si O O O O O O O O Si Si Si Si O O O O O O O Si O O O O O O Si O Si O O O Si Si Si Si O O Si Si Si O O O Si O O O O O O Si Si Si O O O O O O Hf O O O Hf O Hf O O Hf Hf O Hf O O O O Hf O Hf Hf O O O O O O O O O O O O O O O O Hf O O Hf Hf O Hf O O O O Hf Hf Hf O Hf Hf Hf Hf O O O O O O Hf O O O O Hf Hf O O Hf Nb Nb O Nb O Nb O O O Nb O O O O Nb O O O O O In O In O O O O O In O In In O O In O", "tags": "010000111110011101010010010000100010011011011011111011111011000100110000112111222221222122211122112221212111111212222112121212211211222112112121111111111111111111111111111111111111", "positions_angstrom": [[1.488, 1.186, 7.031], [3.406, 1.44, 9.817], [5.208, 3.607, 6.375], [2.001, 6.512, 8.596], [0.108, 1.765, 7.725], [2.524, 10.424, 6.805], [8.706, 2.455, 10.568], [8.53, 1.252, 11.605], [2.308, 3.577, 10.639], [3.416, 10.307, 12.46], [0.093, 5.03, 13.816], [10.142, 4.735, 8.025], [2.964, 9.984, 8.324], [8.954, -0.102, 10.81], [4.62, 9.544, 10.289], [6.94, 1.098, 12.006], [0.076, 7.246, 5.231], [2.056, 7.26, 10.012], [6.92, 10.474, 6.243], [5.772, 9.256, 12.617], [5.449, 0.636, 6.577], [6.545, 5.991, 6.516], [3.64, 4.215, 11.322], [3.738, 6.014, 6.24], [5.057, 3.62, 7.991], [6.756, 4.006, 9.998], [7.717, 6.801, 5.76], [5.443, 2.107, 5.898], [2.614, 6.814, 5.407], [1.752, 9.341, 5.873], [6.592, 6.441, 13.51], [5.653, 4.68, 9.054], [9.348, 0.839, 7.216], [1.266, 7.563, 7.6], [10.114, 8.389, 9.685], [9.539, 5.99, 7.204], [3.376, 6.123, 7.825], [3.822, 7.7, 12.17], [8.284, 4.006, 10.477], [9.103, 8.836, 6.346], [4.389, 9.158, 11.846], [0.661, 1.888, 9.256], [10.342, 3.314, 7.245], [8.433, 4.741, 11.929], [0.333, 6.515, 13.339], [9.23, 7.217, 6.16], [1.809, 10.469, 12.369], [6.629, 10.494, 13.162], [4.484, 5.001, 10.163], [9.18, 4.628, 9.307], [1.948, 2.05, 10.244], [4.172, 0.146, 9.202], [3.277, 6.643, 13.273], [1.675, 7.41, 17.358], [0.139, 6.725, 11.683], [1.193, 9.164, 11.627], [0.749, 7.909, 10.727], [7.96, 9.428, 8.44], [1.436, 1.29, 11.566], [7.725, 8.016, 10.705], [6.523, 4.466, 5.949], [3.907, 4.44, 5.812], [3.986, 0.092, 6.057], [8.627, 9.068, 9.9], [1.427, 7.761, 5.983], [8.323, 10.082, 7.014], [4.45, 3.04, 12.151], [3.168, 5.253, 12.462], [5.176, 6.732, 6.05], [1.083, 5.178, 8.636], [6.45, 5.825, 8.167], [5.37, 0.556, 8.197], [7.141, 2.207, 21.064], [1.291, 1.92, 16.623], [7.282, 4.772, 23.404], [5.81, 3.198, 19.858], [4.274, 2.537, 18.256], [9.039, 6.095, 21.521], [7.283, 8.553, 24.783], [0.287, 7.306, 23.202], [3.782, 4.778, 23.414], [5.533, 5.889, 23.688], [3.781, 8.556, 24.789], [5.566, 8.887, 17.832], [5.533, 0.645, 23.696], [0.283, 4.777, 23.414], [9.032, 2.007, 25.176], [8.554, 3.587, 18.237], [2.031, 2.012, 25.184], [3.782, 3.308, 24.807], [5.533, 2.009, 25.174], [9.116, 10.188, 19.929], [7.362, 7.372, 21.089], [1.677, 0.882, 21.578], [2.033, 9.704, 25.22], [2.032, 4.457, 25.227], [7.438, 6.069, 19.414], [5.254, 0.803, 18.343], [9.029, 4.452, 25.225], [0.285, 10.031, 23.404], [3.775, 2.059, 23.221], [9.192, 2.772, 15.84], [2.031, 7.262, 25.167], [9.075, 8.634, 21.305], [7.281, 2.054, 23.218], [8.85, 3.446, 21.027], [3.399, 4.335, 18.977], [5.552, 6.102, 21.452], [7.515, 8.786, 19.355], [9.158, 4.926, 19.749], [7.495, 0.892, 19.608], [3.77, 7.307, 23.203], [2.188, 0.485, 15.789], [0.284, 8.554, 24.788], [5.535, 9.7, 25.215], [2.033, 0.65, 23.701], [7.283, 10.027, 23.397], [7.302, 9.519, 16.123], [9.088, 0.948, 21.587], [3.781, 10.031, 23.404], [2.056, 10.455, 19.871], [0.282, 3.307, 24.808], [5.823, 10.09, 19.865], [9.034, 7.257, 25.156], [0.266, 2.322, 21.166], [9.032, 5.888, 23.688], [2.032, 5.894, 23.692], [3.859, 7.738, 21.122], [5.719, 0.808, 21.484], [5.536, 4.454, 25.226], [5.814, 4.281, 17.306], [3.846, 9.458, 19.774], [5.531, 7.26, 25.154], [0.284, 2.059, 23.221], [7.282, 3.305, 24.804], [2.18, 6.195, 21.434], [2.929, 1.654, 19.248], [9.031, 9.698, 25.214], [3.802, 9.585, 15.945], [5.482, 10.61, 16.458], [9.034, 0.644, 23.697], [0.416, 3.712, 19.429], [7.281, 7.301, 23.2], [0.366, 7.589, 21.144], [1.91, 4.776, 20.061], [7.439, 3.404, 16.701], [1.966, 9.994, 17.782], [0.308, 8.633, 17.524], [2.722, 1.944, 14.16], [4.423, 2.379, 13.96], [4.881, 3.972, 14.728], [1.189, 10.487, 13.845], [1.883, 3.625, 21.442], [5.909, 5.698, 14.997], [0.442, 9.575, 15.878], [7.475, 4.415, 14.98], [5.728, 8.606, 21.274], [0.145, 1.111, 19.525], [7.407, 8.225, 17.366], [0.352, 6.145, 19.675], [2.046, 8.711, 21.29], [4.181, 6.517, 14.611], [9.621, 7.549, 13.781], [4.051, 6.882, 19.268], [10.034, 1.807, 17.56], [6.557, 6.784, 16.435], [3.517, 8.326, 17.73], [9.218, 7.536, 17.354], [4.073, 1.711, 16.291], [9.33, 1.626, 12.973], [1.787, 7.096, 13.741], [5.682, 0.799, 14.263], [5.434, 5.237, 19.423], [6.817, 1.743, 16.528], [9.806, 9.687, 14.204], [9.26, 3.514, 13.898], [0.347, 8.944, 19.503], [7.951, 9.767, 13.625], [8.18, 6.849, 12.27], [9.364, 10.246, 17.844]]}, "run_times": ["melt and quench of 2 cells with the learned potential PET-MAD, 64 runs (180 atoms): 2,372 to 5,645 s each on 4 vCPUs (AMD EPYC, Intel Xeon).", "r²SCAN relaxation, 128 runs (180 atoms): 135 to 1,018 s each on 16 vCPUs (AMD EPYC, Intel Xeon).", "HSE06 single point, 4 runs (180 atoms): 771 to 895 s each on 16 vCPUs (AMD EPYC)."]}